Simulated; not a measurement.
{"formula": "Sc3O2S2", "space_group": "C2/m", "property": "Bader charges", "method": {"name": "r²SCAN, with Bader's analysis of the density", "program": "our DFT code", "known_error": "In our tests on over 100 crystals, our DFT code's and VASP's mean charges of an element differed by 0.01 e in the median, and by about 0.3 e at most, in perchlorates, where our DFT code's match a calculation with all the electrons."}, "notes": ["Sites are numbered by element in the order of the structure's list, and are given only where an element's atoms differ by 0.05 e or more.", "A Bader charge is not an oxidation state: in a salt it's usually smaller, and in an alloy it also counts how the atoms share the space.", "Our own script averages the atoms' charges, and gives any maximum of the density on a bond between two like atoms of a non-metal or metalloid to those atoms.", "Electrons between the atoms, as in an electride, count as an atom's unless the density has a maximum there."], "structure": {"cell": {"a": 11.883, "b": 3.492, "c": 5.854, "beta": 113.66}, "sites": [["Sc", "2a", 0, 0, 0], ["Sc", "4i", 0.2366, 0, 0.7127], ["O", "4i", 0.1674, 0, 0.3267], ["S", "4i", 0.3977, 0, 0.1819]], "relaxed_in": "r²SCAN", "starting_structure": "a calculated one from the Alexandria database"}, "values": {"mean_charges_e": {"Sc": 1.89, "O": -1.4, "S": -1.42}, "charges_of_unlike_sites_e": {"Sc1": 1.81, "Sc2": 1.92}, "mean_basin_volumes_Å3": {"Sc": 9.7, "O": 14.3, "S": 26.9}}, "ground_state": {"method": "r²SCAN", "program": "our DFT code", "energy_above_hull_meV_per_atom": 64, "magnetic_order": "none"}, "run_times": {"this_property": ["Our DFT code, r²SCAN single point with Bader charges (7 atoms, 800 k-points): 26 s on 4 vCPUs (AMD EPYC)."]}}